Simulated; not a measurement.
{"formula": "Y6PdTe2", "space_group": "Pnma", "property": "magnetic ground state among collinear orders", "method": {"name": "r²SCAN+rVV10", "program": "dft", "known_error": "On metals with no moment on V to Ni or in an f shell in our tests, it told rightly whether a magnet has a net moment or is an antiferromagnet in 4 of 7, gave moments to 7 of 18 that have no magnetic order, and made weak magnets' moments several times too large."}, "notes": ["The moments are spins alone, and a site's is that within a sphere whose radius is about 0.4 of its atom's shortest bond.", "A label such as Y4 counts that element's sites, in the structure's order.", "The values with spin–orbit coupling rest on a further run, with no atom moved and the spins started along c. All the others leave it out.", "The polarisation is averaged over about 0.1 eV."], "caution": "Some of these results are doubtful; see the notes after them.", "structure": {"cell": {"a": 21.831, "b": 4.017, "c": 11.565}, "sites": [["Y", "4c", 0.0042, 0.25, 0.115], ["Y", "4c", 0.1099, 0.25, 0.7973], ["Y", "4c", 0.1585, 0.25, 0.5225], ["Y", "4c", 0.2637, 0.25, 0.2362], ["Y", "4c", 0.3585, 0.25, 0.5577], ["Y", "4c", 0.4742, 0.25, 0.8806], ["Pd", "4c", 0.4245, 0.25, 0.1258], ["Te", "4c", 0.1238, 0.25, 0.2626], ["Te", "4c", 0.236, 0.25, 0.9512]], "relaxed_in": "r²SCAN+rVV10", "starting_structure": "a calculated one from the Materials Project"}, "values": {"magnetic_order": "ferromagnetic", "kind_of_order_is_decided_in_this_method": true, "net_moment_μB_per_formula_unit": 0.27, "magnetisation_T": 0.012, "site_moments_μB": {"Y4": 0.09, "Y5": 0.09, "Y6": -0.04}, "spin_polarisation_at_fermi_level_percent": 5, "with_spin_orbit": {"net_spin_moment_μB_per_formula_unit": 0.26}, "without_it_on_the_same_k_points": {"net_spin_moment_μB_per_formula_unit": 0.26}, "list_of_orders": [{"order": "parallel spins", "energy_meV_per_magnetic_atom": 0}, {"order": "no moments", "energy_meV_per_magnetic_atom": 6.3}]}, "ground_state": {"method": "r²SCAN+rVV10", "program": "dft", "energy_above_hull_meV_per_atom": 0}, "notes_on_the_results": {"notes": ["By their coarse meshes of k-points, the list's energies can be several meV off.", "One compound that might be among its lowest competing phases, Y₈Te₃ (from the Materials Project, space group C2/m, with 44 atoms in its primitive cell), went uncalculated, so the energy above the hull may be too low.", "DFT often gives a metal weak moments that the real one lacks, so this one's may not be real.", "This is the lowest state found from eight collinear starts. The list's distances and energies, per magnetic atom, are from rougher runs with fewer k-points, on the structure relaxed from parallel spins. With the full k-points, and relaxed only where that promised a gain, the best other state lies 6.5 meV per magnetic atom higher. The atoms that count as magnetic here are 1/3 of the Y."]}}